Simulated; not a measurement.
{"formula": "Ca2Pt3GaAl4", "space_group": "P-4m2", "property": "Bader charges", "method": {"name": "r²SCAN, with Bader's analysis of the density", "program": "our DFT code", "known_error": "In our tests on over 100 crystals, our DFT code's and VASP's mean charges of an element differed by 0.01 e in the median, and by about 0.3 e at most, in perchlorates, where our DFT code's match a calculation with all the electrons."}, "notes": ["Sites are numbered by element in the order of the structure's list, and are given only where an element's atoms differ by 0.05 e or more.", "A Bader charge is not an oxidation state: in a salt it's usually smaller, and in an alloy it also counts how the atoms share the space.", "Our own script averages the atoms' charges, and gives any maximum of the density on a bond between two like atoms of a non-metal or metalloid to those atoms.", "Electrons between the atoms, as in an electride, count as an atom's unless the density has a maximum there.", "The values leave out spin–orbit coupling."], "values": {"mean_charges_e": {"Ca": 1.43, "Pt": -2.96, "Ga": -0.87, "Al": 1.73}, "charges_of_unlike_sites_e": {"Pt1": -2.34, "Pt2": -3.28, "Al1": 1.89, "Al2": 1.87, "Al3": 1.58}, "mean_basin_volumes_Å3": {"Ca": 13.6, "Pt": 35.1, "Ga": 22.4, "Al": 8.3}}, "structure": {"cell": {"a": 4.195, "c": 10.706}, "sites": [["Ca", "2g", 0, 0.5, 0.2496], ["Pt", "1a", 0, 0, 0], ["Pt", "2g", 0, 0.5, 0.6308], ["Ga", "1b", 0.5, 0.5, 0], ["Al", "1c", 0.5, 0.5, 0.5], ["Al", "1d", 0, 0, 0.5], ["Al", "2g", 0, 0.5, 0.8635]], "relaxed_in": "r²SCAN", "starting_structure": "a calculated one from the Alexandria database"}, "ground_state": {"method": "r²SCAN", "program": "our DFT code", "energy_above_hull_meV_per_atom": 53, "magnetic_order": "none"}, "run_times": {"this_property": ["Our DFT code, r²SCAN single point with Bader charges (10 atoms, 486 k-points): 53 s on 4 vCPUs (AMD EPYC)."]}}